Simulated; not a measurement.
{"formula": "SrAgGe2O6", "space_group": "C2/c", "property": "phonon spectrum", "method": {"name": "harmonic phonons by finite displacements in r²SCAN", "program": "Our DFT code for the forces and phonopy 4.13 for the interpolation, with our own scripts for the force constants and sums", "known_error": "In our tests of r²SCAN, 11 of 136 crystals with a measured structure had an imaginary mode, and in 7 crystals whose lowest mode was at 20i to 73i cm⁻¹, VASP's lay within 9 cm⁻¹ of it."}, "notes": ["The force constants are from frozen waves at 6 distinct wavevectors, on a superlattice that is at least 11 Å across.", "The LO–TO splitting is from Born charges and ε∞ found by perturbation theory in our DFT code with PBEsol+U, on the crystal as relaxed in PBEsol+U, with a U of 5 eV on Ag, so the longitudinal modes and the highest frequency are less sure than the rest.", "The optical frequencies at Γ are without the shift of the longitudinal modes.", "The zone's boundary is listed only where a wave doubles the cell.", "The dispersion's lines are in the reciprocal axes of the conventional cell, and run from Γ up to the wave that doubles the primitive cell. A point with * is interpolated, which is least sure for the lowest branches, and can make a real mode imaginary. At ζ = 0 the longitudinal modes have their shift for that direction.", "A negative frequency is an imaginary one.", "Wavevectors q are in the reciprocal axes of the conventional cell.", "The remaining notes are on the crystal's structure and ground state.", "r²SCAN can choose the wrong magnetic order, or give one to a crystal that really has none."], "caution": "Some of these results are doubtful; see the notes after them.", "values": {"has_imaginary_modes": true, "most_imaginary_frequency_cm-1": -49, "most_imaginary_at": "q = (1, 0, 0)", "highest_frequency_cm-1": 871, "optical_frequencies_at_gamma_cm-1": [34, 49, 57, 61, 89, 91, 101, 104, 106, 123, 127, 138, 153, 154, 157, 165, 176, 182, 207, 211, 217, 224, 237, 240, 242, 246, 256, 263, 288, 293, 302, 318, 318, 327, 354, 372, 379, 408, 409, 433, 436, 458, 470, 480, 480, 722, 739, 742, 747, 757, 777, 786, 788, 796, 806, 861, 863], "highest_longitudinal_frequency_at_gamma_cm-1": 869, "frequencies_at_zone_boundary_cm-1": {"q = (1, 0, 0)": [-49, -37, 51, 53, 63, 71, 75, 87, 97, 112, 112, 117, 127, 136, 138, 139, 149, 160, 169, 173, 192, 192, 216, 226, 227, 232, 240, 243, 251, 255, 256, 267, 294, 301, 305, 334, 335, 355, 360, 382, 419, 425, 426, 428, 462, 470, 479, 491, 722, 740, 747, 761, 770, 775, 778, 785, 796, 844, 861, 871], "q = (1, 0, 1/2)": [6, 6, 68, 68, 90, 90, 101, 101, 109, 109, 117, 117, 130, 130, 151, 151, 173, 173, 177, 177, 190, 190, 207, 207, 210, 210, 233, 233, 258, 258, 267, 267, 290, 290, 317, 317, 353, 353, 367, 367, 411, 411, 434, 434, 471, 471, 489, 489, 736, 736, 740, 740, 768, 768, 785, 785, 848, 848, 851, 851], "q = (1/2, 1/2, 0)": [30, 32, 42, 50, 63, 66, 68, 90, 95, 109, 111, 111, 117, 132, 136, 143, 148, 165, 172, 177, 190, 197, 202, 217, 223, 233, 240, 253, 253, 258, 259, 267, 298, 303, 322, 332, 343, 344, 365, 377, 414, 414, 433, 435, 469, 472, 482, 486, 728, 729, 754, 756, 775, 777, 787, 792, 797, 823, 866, 866], "q = (0, 0, 1/2)": [40, 40, 56, 56, 62, 62, 102, 102, 107, 107, 119, 119, 133, 133, 152, 152, 160, 160, 176, 176, 200, 200, 207, 207, 213, 213, 239, 239, 247, 247, 271, 271, 296, 296, 302, 302, 364, 364, 383, 383, 415, 415, 427, 427, 469, 469, 496, 496, 731, 731, 747, 747, 762, 762, 783, 783, 843, 843, 856, 856], "q = (1/2, 1/2, 1/2)": [42, 47, 53, 72, 80, 85, 93, 100, 101, 107, 113, 130, 132, 137, 147, 148, 163, 168, 172, 174, 190, 198, 207, 212, 218, 222, 232, 233, 251, 255, 261, 271, 293, 294, 309, 311, 352, 363, 370, 383, 413, 418, 430, 430, 462, 479, 487, 492, 731, 739, 744, 751, 754, 762, 778, 792, 844, 846, 849, 860]}, "dispersion_cm-1": {"(ζ, 0, 0)": {"ζ = 0": [0, 0, 0, 41, 49, 57, 61, 89, 91, 102, 104, 106, 127, 130, 138, 153, 157, 165, 168, 176, 182, 207, 217, 217, 224, 237, 240, 242, 246, 261, 263, 288, 293, 302, 318, 318, 327, 354, 372, 379, 408, 409, 435, 436, 470, 480, 480, 484, 722, 742, 747, 757, 770, 786, 788, 797, 806, 821, 861, 863], "ζ = 1/2*": [9, 30, 37, 56, 59, 69, 77, 83, 93, 106, 112, 115, 122, 130, 131, 142, 155, 161, 169, 183, 187, 198, 205, 215, 228, 236, 241, 245, 249, 257, 261, 272, 298, 302, 308, 331, 343, 344, 363, 379, 412, 414, 434, 435, 468, 475, 481, 487, 728, 731, 750, 765, 770, 783, 784, 787, 797, 835, 861, 867], "ζ = 1": [-49, -37, 51, 53, 63, 71, 75, 87, 97, 112, 112, 117, 127, 136, 138, 139, 149, 160, 169, 173, 192, 192, 216, 226, 227, 232, 240, 243, 251, 255, 256, 267, 294, 301, 305, 334, 335, 355, 360, 382, 419, 425, 426, 428, 462, 470, 479, 491, 722, 740, 747, 761, 770, 775, 778, 785, 796, 844, 861, 871]}, "(0, ζ, 0)": {"ζ = 0": [0, 0, 0, 34, 49, 57, 61, 89, 91, 101, 104, 110, 123, 127, 143, 153, 154, 157, 165, 176, 182, 207, 211, 221, 224, 237, 240, 245, 246, 256, 263, 288, 293, 302, 318, 327, 351, 354, 372, 379, 409, 427, 433, 436, 458, 470, 480, 481, 722, 739, 747, 757, 766, 777, 786, 788, 802, 806, 863, 869], "ζ = 1/2*": [-24, 25, 48, 51, 60, 66, 72, 88, 88, 95, 112, 114, 123, 124, 135, 147, 156, 157, 164, 176, 186, 204, 215, 220, 227, 231, 240, 243, 253, 254, 261, 276, 294, 304, 311, 330, 341, 360, 368, 377, 415, 427, 428, 431, 461, 470, 479, 489, 721, 741, 746, 761, 765, 778, 780, 786, 797, 829, 862, 870], "ζ = 1": [-49, -37, 51, 53, 63, 71, 75, 87, 97, 112, 112, 117, 127, 136, 138, 139, 149, 160, 169, 173, 192, 192, 216, 226, 227, 232, 240, 243, 251, 255, 256, 267, 294, 301, 305, 334, 335, 355, 360, 382, 419, 425, 426, 428, 462, 470, 479, 491, 722, 740, 747, 761, 770, 775, 778, 785, 796, 844, 861, 871]}, "(0, 0, ζ)": {"ζ = 0": [0, 0, 0, 35, 49, 57, 61, 89, 91, 101, 104, 106, 123, 127, 138, 153, 157, 157, 165, 176, 182, 207, 211, 217, 224, 237, 240, 242, 246, 258, 263, 288, 302, 311, 318, 318, 340, 354, 372, 379, 408, 409, 434, 436, 470, 480, 480, 504, 722, 739, 742, 747, 757, 786, 787, 797, 806, 830, 861, 863], "ζ = 1/4*": [31, 33, 44, 69, 76, 78, 80, 87, 100, 111, 114, 119, 124, 126, 127, 138, 145, 159, 173, 175, 187, 197, 214, 216, 228, 233, 234, 247, 249, 256, 263, 270, 294, 304, 305, 326, 355, 360, 361, 390, 411, 416, 430, 434, 461, 477, 487, 503, 725, 737, 742, 754, 754, 768, 788, 795, 815, 841, 859, 863], "ζ = 1/2": [40, 40, 56, 56, 62, 62, 102, 102, 107, 107, 119, 119, 133, 133, 152, 152, 160, 160, 176, 176, 200, 200, 207, 207, 213, 213, 239, 239, 247, 247, 271, 271, 296, 296, 302, 302, 364, 364, 383, 383, 415, 415, 427, 427, 469, 469, 496, 496, 731, 731, 747, 747, 762, 762, 783, 783, 843, 843, 856, 856]}}, "density_of_states": {"bin_width_cm-1": 50, "percent_of_modes": [3, 10, 13, 10, 11, 8, 6, 5, 7, 7, 0, 0, 0, 0, 5, 8, 4, 3], "percent_imaginary": 0.5}, "mean_frequency_cm-1": null, "zero_point_energy_meV_per_atom": null, "vibrational_entropy_J_per_K_mol_atoms": null, "isochoric_heat_capacity_J_per_K_mol_atoms": null}, "structure": {"cell": {"a": 11.08, "b": 10.183, "c": 5.785, "beta": 110.58}, "sites": [["Ag", "4e", 0, 0.2261, 0.25], ["Sr", "4e", 0, 0.6108, 0.25], ["Ge", "8f", 0.2085, 0.0815, 0.6715], ["O", "8f", 0.1245, 0.2293, 0.6195], ["O", "8f", 0.1256, 0.4113, 0.1928], ["O", "8f", 0.1499, 0.0164, 0.3655]], "relaxed_in": "r²SCAN", "starting_structure": "a calculated one from the Alexandria database"}, "ground_state": {"method": "r²SCAN", "program": "our DFT code", "energy_above_hull_meV_per_atom": 94, "magnetic_order": "antiferromagnetic"}, "notes_on_the_results": {"notes": ["There are imaginary modes at 1 of the 6 wavevectors that were calculated. The lowest calculated mode is 49i cm⁻¹ at the zone-boundary point q = (1, 0, 0). It has 46% of its kinetic energy on O, 24% on Ge, 17% on Ag and 13% on Sr. O moves furthest. So the crystal would distort at 0 K, unless zero-point motion prevents it. Heat can make such a structure stable, which harmonic phonons can't show.", "The sums over the modes don't count as values, since they need every mode to be real. With every imaginary mode, which is 0.5% of all, taken as a real one of the same size, the sums over the zone give a mean frequency of 344 cm⁻¹, a zero-point energy of 64.0 meV per atom, and at 298 K an entropy of 23.6 and a heat capacity of 19.3 J/(K·mol of atoms). The lowest gap in the spectrum runs from 391 to 406 cm⁻¹.", "The forces are those of its calculated antiferromagnetic order at 0 K.", "The remaining notes are on the crystal's structure and ground state.", "Without a U, the gap in r²SCAN of a compound with moments on an open d shell can be several times too narrow."]}, "run_times": {"this_property": ["Our DFT code, r²SCAN single point, 139 runs (spin-polarised): from 34 s (40 atoms, 96 k-points) to 6.6 min (80 atoms, 48 k-points) on 16 vCPUs, summing to 6.3 h.", "Our DFT code, PBEsol+U single point, 2 runs (40 atoms, 16 k-points, spin-polarised): 45 to 50 s each on 4 vCPUs (Intel Xeon).", "Our DFT code, PBEsol+U single point, 2 runs (40 atoms, spin-polarised): 29 s (96 k-points) and 99 s (72 k-points) on 16 vCPUs.", "Our DFT code, PBEsol+U search for the lowest filling of the orbitals (40 atoms, 4 k-points, spin-polarised, light settings): 23 s on 4 vCPUs (Intel Xeon).", "Our DFT code, PBEsol+U relaxation (40 atoms, 45 k-points, spin-polarised, 7 steps): 23 s on 16 vCPUs (AMD EPYC).", "Our DFT code, PBEsol+U single point with band energies, 3 runs (40 atoms, 72 k-points, spin-polarised): from 28 s (bands at 22 k-points) to 2.3 min (bands at 91 k-points) on 16 vCPUs, summing to 5.0 min.", "Our DFT code, PBEsol+U DFPT permittivity and Born charges with their ground state (40 atoms, 72 k-points, further k-points of its own for the field's response, spin-polarised): 4.4 min on 16 vCPUs (AMD EPYC).", "phonopy, phonon spectrum and thermal properties from given force constants (20 atoms): 6 s on 4 vCPUs (AMD EPYC).", "phonopy, phonon density of states from given force constants (20 atoms): 2 s on 4 vCPUs (AMD EPYC).", "phonopy, phonon dispersion from given force constants (20 atoms): 2 s on 4 vCPUs (AMD EPYC).", "Together these used 105 vCPU-hours."]}}